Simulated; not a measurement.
{"formula": "LaNiBN", "space_group": "P4/nmm", "property": "dilute substitutional solute", "of": {"solute": "Cu"}, "method": {"name": "r²SCAN supercell, relaxed in a fixed cell and corrected for its strain", "program": "dft", "known_error": "In pure non-magnetic metals, plain r²SCAN missed 22 measured heats of solution by 0.13 eV on average and up to 0.5, 32 changes of volume by 0.6 Å³ and up to 3.8, with transition metals' the worst, and 18 bindings with a vacancy by 0.07 eV and up to 0.2, and all three heats at saturation were 0.3 to 0.7 eV too high; no compound was checked."}, "notes": ["One atom of Cu took the place of one of Ni or B or N or La in a supercell of 64 atoms that repeats every 10.5 Å, and the atoms were relaxed in the fixed cell. Each of four unlike sites was calculated."], "structure": {"origin_choice": 2, "cell": {"a": 3.736, "c": 7.437}, "sites": [["La", "2c", 0.25, 0.25, 0.3231], ["Ni", "2a", 0.75, 0.25, 0], ["B", "2c", 0.25, 0.25, 0.8589], ["N", "2c", 0.25, 0.25, 0.6645]], "relaxed_in": "r²SCAN", "starting_structure": "a calculated one from the Materials Project"}, "values": {"replaces": "Ni", "heat_of_solution_from_its_element_eV": 0.58, "chemical_potential_of_the_replaced_atom_for_that_heat_from_its_element_eV": -0.26, "heat_of_solution_at_saturation_eV": 0.61, "change_of_volume_Å3_per_solute_atom": 2.4}, "ground_state": {"method": "r²SCAN", "program": "dft", "energy_above_hull_meV_per_atom": 4, "magnetic_order": "none"}, "notes_on_the_results": {"notes": ["Its heat of solution on Ni is 0.58 eV, counted from fcc Cu (space group Fm-3m). That is for the growth of the host that favours the solute most, with a chemical potential, counted from the element at 0 K, of −0.26 eV for Ni, in equilibrium with solid LaNi₃B from the Materials Project, solid La₂NiB₁₀ (structure by analogy) and solid LaNi₁₂B₆ from the Materials Project. The heat would be 1.05 eV on B, 1.82 eV on N and 3.56 eV on La, in the growth that favours each. At saturation the heat on Ni is 0.61 eV, with chemical potentials, counted from the elements at 0 K, of −0.03 eV for Cu and −0.26 eV for Ni, in equilibrium with solid LaNi₃B from the Materials Project, solid La₂NiB₁₀ (structure by analogy), solid LaNi₁₂B₆ from the Materials Project and solid LaNiCu₁₂ (structure by analogy). That heat depends on how stable solid La₂NiB₁₀ and solid LaNiCu₁₂ really are, for which only a predicted structure was used. The higher the heat at saturation, the less dissolves.", "With the Cu on Ni, relaxing moves the nearest atoms: 4 B by 0.04 Å outwards. The Cu stays on the site, and as nearest neighbours has 4 B at 2.18 Å and 4 Ni at 2.62 Å. By the cell's stress and the host's bulk modulus, each atom of Cu would swell the crystal by 2.4 Å³, or 18% of a mean atom's volume. The Cu has next to no moment.", "On B the Cu would change the volume by +9.9 Å³, and has 1 N at 1.87 Å. On N it would change the volume by +12.6 Å³, and has 1 B at 1.92 Å. On La it would change the volume by −3.1 Å³, ends 0.71 Å off the site, and has 4 Ni at 2.48 Å, 5 B at 2.60 to 2.92 Å and 4 N at 2.81 Å.", "No site between the atoms was calculated. Each cell was relaxed again after the Cu had been pushed 0.3 Å off its place, so that no symmetry could hold it. That gained no more than 0.02 eV. A lower form may still have been missed. Zero-point motion and the entropy of vibrations are left out."]}, "run_times": {"this_property": ["Choice of a supercell: 3 s on 16 vCPUs (AMD EPYC).", "r²SCAN single point, 3 runs (8 atoms, 1,536 k-points): 18 to 19 s each on 4 vCPUs, summing to 55 s.", "r²SCAN single point, 8 runs (64 atoms): from 44 s (3×3×3 k-mesh, spin-polarised) to 97 s (192 k-points) on 16 vCPUs (AMD EPYC), summing to 9.5 min.", "r²SCAN relaxation in a fixed cell, 12 runs (64 atoms, 3×3×3 k-mesh): from 33 s (4 steps) to 1.7 min (6 steps) on 16 vCPUs (AMD EPYC), summing to 12 min.", "Together these used 5.7 vCPU-hours.", "Its runs, timed or not, include those on the perfect crystal, but not any shared ones behind its elements' energies and its competing phases."]}}